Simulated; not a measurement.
{"formula": "NaCe3GeS7", "space_group": "P6_3", "property": "a calculation that gave no result", "of": {"calculation": "the dielectric response"}, "method": {"name": "the dielectric response, for the crystal as relaxed in r²SCAN", "program": "dft"}, "notes": ["Perturbation theory here doesn't take r²SCAN with spin. So this calculation moves atoms for the vibrations and the Born charges, and takes the electronic permittivity from HSE06, or failing that from PBEsol. It also repeats the whole in PBEsol, for comparison.", "The remaining notes are on the crystal's structure and ground state.", "r²SCAN leaves the 4f electron of trivalent Ce at the Fermi level, which can make an insulator a metal. A partly filled 4f shell has several states in r²SCAN, and a calculation can end in one that is up to 0.1 eV per atom above the lowest.", "r²SCAN can choose the wrong magnetic order, or give one to a crystal that really has none."], "caution": "The crystal's structure or ground state is in some doubt; see the notes after the results.", "structure": {"cell": {"a": 10.347, "c": 5.877}, "sites": [["Na", "2a", 0, 0, 0], ["Ce", "6c", 0.1278, 0.3603, 0.2699], ["Ge", "2b", "1/3", "2/3", 0.8541], ["S", "2b", "1/3", "2/3", 0.4815], ["S", "6c", 0.0907, 0.2562, 0.748], ["S", "6c", 0.1081, 0.587, 0.0053]], "relaxed_in": "r²SCAN", "starting_structure": "a calculated one from the Materials Project"}, "ground_state": {"method": "r²SCAN", "program": "dft", "energy_above_hull_meV_per_atom": 2, "magnetic_order": "ferromagnetic", "kind_of_order_is_decided_in_this_method": false}, "notes_on_the_results": {"notes": ["The electrons did not reach self-consistency.", "The remaining notes are on the crystal's structure and ground state.", "The magnetic order is undecided, since the lowest states are too close to rank with confidence.", "Beside the open 4f shell of trivalent Ce, the gap in r²SCAN usually opens at the 4f levels, and one of this size was typically a third of HSE06's in our tests."]}, "run_times": {"this_calculation": ["r²SCAN finite-difference Γ-point phonons with their ground state, with its SCF unconverged (24 atoms, 54 k-points, spin-polarised): 9.6 min on 16 vCPUs (Intel Xeon).", "r²SCAN single point with Berry-phase polarisation, with its SCF unconverged, 2 runs (24 atoms, 112 k-points, spin-polarised): 6.6 to 14 min each on 16 vCPUs (Intel Xeon).", "Together these used 8.0 vCPU-hours."]}}